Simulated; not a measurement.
{"formula": "Mn2CoAl", "space_group": "P4mm", "property": "magnetic moments under pressure", "method": {"name": "r²SCAN, from cells of slightly less and more volume with the shape and atoms relaxed, at 0 K", "program": "dft", "known_error": "In our tests of r²SCAN on three strongly magnetic metals, the net moment's fall with pressure was within 12% of the measured one in two of them, but three times too small in YFe₂, and in 29 crystals whose d ln m/d ln V was 1 or more, another meta-GGA found no magnetic order in half, and typically differed by a factor of two in the rest."}, "notes": ["r²SCAN can give V, Cr or Mn moments that are too large, or that the real metal lacks, and may then make it far too soft. In one test, on ten metals in which a third or more of the atoms were of those elements and had at least 1 μB, three bulk moduli were 24 to 43% below the measured ones, and the rest within 18%.", "The remaining notes are on the crystal's structure and ground state.", "r²SCAN puts the magnetic metals Cr, Fe and Co too low in energy beside many of their compounds, so one that has been made can seem unstable, most of all where that element is among its competing phases.", "r²SCAN can give a metal moments that are too large, or that the real one lacks, and can choose the wrong order.", "r²SCAN's large moments on Mn made several metals' volumes over 5% too large in our tests."], "caution": "The crystal's structure or ground state is in some doubt; see the notes after the results.", "values": {"log_moment_slope_with_log_volume": 1.1, "hydrostatic_bulk_modulus_GPa": 92.3}, "structure": {"cell": {"a": 2.963, "c": 5.829}, "sites": [["Mn", "1a", 0, 0, 0], ["Mn", "1b", 0.5, 0.5, 0.2563], ["Co", "1a", 0, 0, 0.4937], ["Al", "1b", 0.5, 0.5, 0.7214]], "relaxed_in": "r²SCAN", "starting_structure": "a calculated one from the Alexandria database"}, "ground_state": {"method": "r²SCAN", "program": "dft", "energy_above_hull_meV_per_atom": 37, "magnetic_order": "ferrimagnetic"}, "notes_on_the_results": {"notes": ["With 0.5% less and more volume (steps of 0.005 in ln V), and the shape and atoms relaxed, in the same magnetic order, the pressure changes by +0.468 and −0.454 GPa, which is a bulk modulus of 92.3 GPa. Each 1% of volume changes a by 0.37% and c by 0.25%.", "The integral of the spin density's size, which is 2.19 μB per atom, changes by −0.55% when squeezed and by +0.55% when stretched, so d ln m/d ln V is 1.10. The net moment changes by +0.0165 and −0.0168 μB per formula unit.", "The usual steps of 2%, with a looser tolerance on the forces, were set aside, since their pressures changed unevenly. That may be the crystal's own response, in which case these results hold only for small changes of volume, or it may be numerical, as where a run ends in a higher electronic state.", "Its elastic constants, which are themselves uncertain, give a hydrostatic bulk modulus that differs by over 5%, so the modulus and any slopes are rough.", "The three cells that give the values were all relaxed in the DFT code. The run times, inputs and messages also cover those of the larger steps.", "The remaining notes are on the crystal's structure and ground state.", "The crystal lies 37 meV per atom above another structure of this formula, one from our own calculations in space group Fm-3m.", "Another structure of this formula, one from the Materials Project in space group F-43m, lies 8 meV per atom below the crystal."]}, "run_times": {"this_property": ["r²SCAN relaxation in a fixed cell, 7 runs (4 atoms, 3,872 k-points, spin-polarised): from 12 s (1 step) to 37 s (5 steps) on 16 vCPUs, summing to 2.9 min.", "r²SCAN relaxation in a fixed cell, 5 runs (4 atoms, 3,872 k-points, spin-polarised): from 95 s (1 step) to 6.5 min (4 steps) on 4 vCPUs (Intel Xeon), summing to 15 min.", "Together these used 1.8 vCPU-hours."]}}